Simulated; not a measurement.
{"formula": "Mg2SbSe", "space_group": "R-3m", "property": "optical response and colour of a metal", "method": {"name": "r²SCAN", "program": "dft", "known_error": "In our tests on 21 metals, its reflectance near 633 nm missed the measured one by 4 percentage points in the median, but by 19 to 28 in copper, TiN and AuAl₂, and in an earlier test by 38 in VN."}, "notes": ["The spectrum is that of independent particles, without local fields or spin–orbit coupling. The free electrons' damping isn't calculated, but taken as 0.1 eV. The transitions between bands are smeared by 0.1 eV, and their lifetimes, which would smooth peaks and dips, are left out.", "The lowest plasmon is taken as the first energy at which ε₁ rises through zero with an ε₂ under 2, or under 5 if that zero is sharp. The strongest peak of energy loss can lie far higher. Over 8 eV ε₁ often grazes zero, so the plasmon can be many eV wide, and another zero could have counted. Its energy hasn't been tested against measurement."], "structure": {"cell": {"a": 3.845, "c": 21.431}, "sites": [["Mg", "6c", 0, 0, 0.2402], ["Sb", "3a", 0, 0, 0], ["Se", "3b", 0, 0, 0.5]], "relaxed_in": "r²SCAN", "starting_structure": "a calculated one from the Alexandria database"}, "values": {"unscreened_plasma_energy_of_free_electrons_eV": 4.66, "least_unscreened_plasma_energy_over_polarisations_eV": 0.57, "polarisation_of_plasmon_and_onset": "across c", "lowest_plasmon_eV": 15.75, "interband_onset_eV": 1.05, "reflectance_percent": {"450 nm": 23, "550 nm": 43, "633 nm": 50, "650 nm": 50}, "permittivity_at_633_nm": {"ε1": -0.73, "ε2": 4.7}, "dip_in_reflectance": {"wavelength_nm": 410, "reflectance_percent": 21}, "interband_ε2": {"0.5 eV": 0.01, "0.75 eV": 0.08, "1 eV": 0.26, "1.25 eV": 5.6, "1.5 eV": 10, "2 eV": 4.1, "3 eV": 2.5, "5 eV": 12}, "plasmonic_quality_−ε1/ε2_at_633_nm": 0.16, "colour_CIELAB": {"L*": 72, "a*": 1, "b*": 26, "C*": 26}, "sunlight_absorbed_by_an_opaque_piece_percent": 53, "daylight_through_a_10_nm_film_percent": 56, "width_of_hyperbolic_range_eV": 0.84, "absorption_of_a_small_sphere_in_water_um2_per_um3": {"400 to 700 nm": 26, "700 to 1350 nm": 7.0}, "mean_interband_ε2_from_800_to_2500_nm": 3.1}, "ground_state": {"method": "r²SCAN", "program": "dft", "energy_above_hull_meV_per_atom": 109, "magnetic_order": "none"}, "notes_on_the_results": {"notes": ["A reflectance is a flat surface's at normal incidence, and the colour is that of its mirror reflection in daylight. They and ε are means over polarisations. The film is free-standing, and the sunlight is AM1.5G. The sphere is far smaller than the wavelength, and a value for a range is a mean over photon energy. The dip is the lowest clear local minimum from 390 to 750 nm, and its place is only rough.", "The crystal is so anisotropic that the film is calculated from the whole tensor of ε, and not from its mean. The film's value is the daylight that passes through flat grains which are much wider than the wavelength, averaged over all their orientations, for unpolarised light that falls face on. A single crystal 10 nm thick would pass 46 to 68%, depending on its orientation. A film whose grains are far smaller than its thickness would pass 56%, by Bruggeman's effective medium. We haven't tested either model of the grains against a measured film, and grains of a size between them can give a value outside both.", "The free electrons' plasma energy is 4.66 eV (5.7 across c and 0.6 along c). The plasmon is given for light polarised across c, where the crystal conducts best. That polarisation's ε₁ first rises through zero at 2.64 eV, but with an ε₂ of 2.9 that is too damped to count as a plasmon. With such a loss a zero counts only if its width is under a fifth of its energy, and this one's width is 0.93 eV. The lowest zero that is sharp, or has little loss, is the plasmon at 15.75 eV.", "Up to 8 eV, the mean ε₂ of the transitions between bands has local peaks of 11 at 1.5 eV and 15 at 4.5 eV. For light polarised across c, the ε₂ of the transitions between bands first reaches 1 at 1.05 eV. A clear window, in which it stays under 1 just above the plasmon, is looked for only where the plasmon lies under 5 eV.", "At 633 nm, by axis, ε is −6.2 + 6.7i across c and 10 + 0.54i along c. Depending on the polarisation, it reflects 61% across c and 27% along c, a contrast of 34 points.", "Between 0.5 and 5 eV, a small sphere of it in water absorbs with its most prominent peak at 2.30 eV, where its cross-section for each volume is 42 μm² per μm³ and ε is −2.6 + 3.7i for the polarisation that absorbs most. The sphere's plasmon needs ε₁ near −3.5 and a small ε₂.", "From 0.3 eV, the lowest energy that is looked at, to 1.14 eV the crystal is hyperbolic: ε₁ is negative for one polarisation and positive for another, and in both larger in size than ε₂. The loss matters least at 0.82 eV, where ε is −35 + 5.9i across c and 8.5 + 0.09i along c. Its upper end is set by the negative ε₁, and just beyond it ε is −6.0 + 6.1i across c."]}, "run_times": {"this_property": ["r²SCAN single point with independent-particle optics (4 atoms, 722 k-points, 361-point k-mesh for the optics, 53 bands, k·p interpolation between the k-points): 42 s on 4 vCPUs (Intel Xeon)."]}}